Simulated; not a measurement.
{"formula": "SrCo2GeN", "space_group": "Cmcm", "property": "relaxed structure and formation energy", "method": {"name": "r²SCAN", "program": "dft", "known_error": "On magnetic metals in our tests, it missed measured formation enthalpies by 0.08 eV per atom and volumes by 2% on average. Its competing phases and elements may have used any of our builds. Put on one zero, their energies agreed within 0.13 meV per atom in nine of ten, but about one magnetic run in fifty ended in another state."}, "notes": ["A learned potential took the relaxation's first steps, and DFT finished it. No distortion of lower symmetry was looked for, except any that an order of spins or orbitals brings, so the crystal may be unstable against one.", "The hull is built from a list of measured and predicted phases of these elements, in the same method. Most of those were relaxed by a learned potential and then loosely by DFT, which in a few left the potential's cell as it was.", "In our tests the cohesive energies of 22 transition metals missed by 0.4 eV per atom on average, and a compound carries its elements' errors in proportion.", "The states at the Fermi level are averaged over about 0.1 eV.", "Our list of phases has no other structure of this formula, so none was compared.", "r²SCAN can give a metal moments that are too large, or that the real one lacks, and can choose the wrong order.", "r²SCAN puts the magnetic metals Cr, Fe and Co too low in energy beside many of their compounds, so this crystal's energy above the hull may be too high."], "structure": {"cell": {"a": 3.903, "b": 10.912, "c": 6.89}, "sites": [["Sr", "4c", 0, 0.449, 0.25], ["Co", "8f", 0, 0.1574, 0.0575], ["Ge", "4c", 0, 0.7279, 0.25], ["N", "4a", 0, 0, 0]], "relaxed_in": "r²SCAN", "before_relaxation": {"source": "a calculated one from the Alexandria database", "space_group": "Cmcm", "cell": {"a": 3.938, "b": 10.869, "c": 6.877}, "sites": [["Sr", "4c", 0, 0.448, 0.25], ["Co", "8f", 0, 0.1564, 0.0576], ["Ge", "4c", 0, 0.7268, 0.25], ["N", "4a", 0, 0, 0]]}}, "values": {"formation_energy_eV_per_atom": -0.408, "energy_above_hull_meV_per_atom": 38, "cohesive_energy_eV_per_atom": 4.39, "band_gap_eV": 0.0, "states_at_fermi_level_per_eV_per_atom": 0.37, "unenhanced_sommerfeld_coefficient_mJ_per_K2_per_mol_of_atoms": 0.87, "density_g_per_cm3": 6.61, "volume_Å3_per_atom": 14.67, "magnetic_order": "antiferromagnetic", "kind_of_order_is_decided_in_this_method": true, "net_moment_μB_per_formula_unit": 0.0, "dimensions_of_bonding": 3, "is_polar": false, "nearest_neighbours_Å": {"Co–N": 1.76, "Co–Ge": 2.46, "Sr–N": 2.66}, "neighbours": {"Sr": "4 N at 2.66 Å, 3 Ge (1 at 3.04 and 2 at 3.10 Å) and 10 Co (4 at 3.11, 4 at 3.28 and 2 at 3.45 Å)", "Co": "1 N at 1.76 Å, 3 Ge (1 at 2.46 and 2 at 2.48 Å), 3 Co (1 at 2.65 and 2 at 2.92 Å) and 5 Sr (2 at 3.11, 2 at 3.28 and 1 at 3.45 Å)", "Ge": "6 Co (2 at 2.46 and 4 at 2.48 Å) and 3 Sr (1 at 3.04 and 2 at 3.10 Å)", "N": "2 Co at 1.76 Å (180° apart) and 4 Sr at 2.66 Å [NCo₂Sr₄ octahedron, angles 86 to 94°]"}, "shortest_distances_of_other_pairs_Å": {"Sr–Sr": 3.62, "Ge–Ge": 3.9}, "lowest_mixture_of_other_formulas": [{"formula": "Co", "share_of_atoms": 0.333}, {"formula": "SrGeN2", "space_group": "C2/c", "share_of_atoms": 0.267, "formation_energy_eV_per_atom": -0.735, "structure_is_from": "Alexandria"}, {"formula": "Sr3Ge2N2", "space_group": "P2_1/m", "share_of_atoms": 0.233, "formation_energy_eV_per_atom": -0.81, "structure_is_from": "the Materials Project"}, {"formula": "SrCo2Ge2", "space_group": "I4/mmm", "share_of_atoms": 0.167, "formation_energy_eV_per_atom": -0.362, "structure_is_from": "the Materials Project"}], "energy_above_that_mixture_meV_per_atom": 38}, "notes_on_the_results": {"notes": ["Through its 4 N, Sr shares edges with 4 Sr, and corners with 4 Sr (Sr–N–Sr 180°). That count leaves out Co and Ge.", "The formation energy is relative to fcc Sr (ferromagnetic in r²SCAN, unlike the real metal; the moments lower that metal by about 8 meV per Sr atom), ferromagnetic fcc Co (lower in r²SCAN than its usual form), diamond Ge and N₂ molecules.", "The relaxed crystal is itself among the listed phases, one from Alexandria."]}, "run_times": {"relaxation_and_ground_state": ["The learned potential PET-OMat, first guess at the structure, which DFT may not use (10 atoms): 9 s on 4 vCPUs (AMD EPYC).", "r²SCAN single point, 8 runs (10 atoms): from 11 s (240 k-points, light settings) to 30 s (240 k-points, spin-polarised, light settings) on 4 vCPUs, summing to 2.5 min.", "r²SCAN single point, 12 runs (spin-polarised): from 11 s (20 atoms, 120 k-points, light settings) to 45 s (20 atoms, 400 k-points) on 16 vCPUs, summing to 3.9 min.", "r²SCAN relaxation, 5 runs: from 10 s (10 atoms, 300 k-points, 6 steps) to 41 s (20 atoms, 150 k-points, spin-polarised, 7 steps) on 16 vCPUs (AMD EPYC), summing to 1.9 min.", "r²SCAN single point with band energies (20 atoms, 400 k-points, bands at 150 k-points, spin-polarised): 59 s on 16 vCPUs (AMD EPYC).", "Together these used 2.0 vCPU-hours."]}}